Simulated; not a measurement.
{"formula": "PbSe", "space_group": "Fm-3m", "property": "point defect", "of": {"defect": "F on Se's site"}, "method": {"name": "r²SCAN+rVV10 supercell at one k-point, searched from several starting structures in PBEsol, corrected for its size, and set against HSE06's band edges, with the energies of the states that are stable or nearly so from a larger supercell of 128 atoms", "program": "VASP 6.6.1, with our DFT code for the band edges and the permittivity, and pydefect 0.10.1 for the correction", "known_error": "Twenty donors' levels were 0.15 eV from measured ones on average, but the seven deeper than 0.1 eV were 0.4 off and the worst 1.4; formation energies were 0.5 eV off for Schottky and Frenkel pairs, nearly all in halides, and a like calculation of neutral oxygen vacancies was 0.8 eV off; those tests had no larger supercell."}, "notes": ["Charges from +1 to −1 were calculated, in a supercell of 54 atoms whose images lie 13.0 Å apart. There, at one mean-value k-point, away from Γ, VASP relaxed seven defect structures with PBEsol, and then, with r²SCAN+rVV10, the best at each charge that the defect held. A relaxation stops, often at its first step in the second functional, once it is predicted to gain under 4 meV more in the first or 8 meV in the second, and that gain is counted. One that runs out of steps may have up to 50 meV left. The size correction (after Kumagai and Oba) uses a static permittivity of over 200.", "F₂ is taken as no richer than at 1000 K and 1 bar, and all else is at 0 K.", "A DX centre isn't ruled out, since the search has missed that deep state of charge −1 in other such donors. Only the nearest neighbours are listed, so longer bonds may be left out.", "The remaining notes are on the crystal's structure and ground state.", "Without spin–orbit coupling, the gap in r²SCAN+rVV10 of a compound of Pb, Bi or Po can be far wider than the real one, as it is in PbTe and Bi₂Te₃.", "With spin–orbit coupling a gap in r²SCAN+rVV10 is usually too narrow, so it needn't be nearer the real one than the gap without."], "values": {"host_band_gap_eV": 0.72, "stable_charges": [1, 0], "further_charges_may_be_stable": true, "transition_levels": [{"charges": "+1/0", "above_valence_band_eV": 0.72, "below_conduction_band_eV": 0.0, "kind": "shallow donor"}], "formation_energy_with_fermi_level_at_valence_band_top_eV": {"+1": 0.29, "0": 1.01}, "formation_energy_with_fermi_level_in_mid_gap_eV": 0.65, "growth_for_these_energies": {"favours_the_defect": "most", "chemical_potentials_from_elements_at_0_K_eV": {"F": -3.89, "Se": -1.34}, "in_equilibrium_with": ["elemental Pb", "solid PbF₂ from the Materials Project"]}}, "structure": {"cell": {"a": 6.14}, "sites": [["Pb", "4a", 0, 0, 0], ["Se", "4b", 0.5, 0.5, 0.5]], "relaxed_in": "r²SCAN+rVV10", "starting_structure": "a measured one from the Crystallography Open Database"}, "ground_state": {"method": "r²SCAN+rVV10", "program": "our DFT code", "energy_above_hull_meV_per_atom": 0, "magnetic_order": "none"}, "notes_on_the_results": {"notes": ["Aligned by the mean electrostatic potential, HSE06's valence-band top lies 0.11 eV below r²SCAN+rVV10's, and its conduction-band bottom 0.04 eV above r²SCAN+rVV10's, whose gap is 0.57 eV with the supercell's settings. Spin–orbit coupling is left out, and may narrow that gap by up to about 1 eV. Unless it is said below, a deep level stays put while those edges move, so its depth changes by that edge's shift.", "With r²SCAN+rVV10, VASP also relaxed the states that are stable or nearly so in a larger supercell, of 128 atoms whose images lie 17.4 Å apart, and corrected them likewise. That changed their energies by −0.03 eV at +1. The results include those changes, while the structures and any other state's energy are the first cell's. Counting from the valence-band top, the first cell alone gave (+1/0) shallow, under 0.01 eV from the conduction-band bottom by a hydrogen-like model.", "The level (+1/0) is shallow: no deeper state of its electron was found by a search that began in PBEsol, and a hydrogen-like model with a calculated band mass of 0.17 free-electron masses binds it by under 0.01 eV.", "At a charge of +1, it has 3 Pb at 2.51 to 2.60 Å, where Se had 6 Pb at 3.07 Å, and lies 0.9 Å off the site.", "The remaining notes are on the crystal's structure and ground state.", "An estimate puts this formula's other structure higher. It rests on a stored DFT result in our DFT code's r²SCAN+rVV10."]}, "run_times": {"this_property": ["Our DFT code, r²SCAN single point, 2 runs (2 atoms): 3 s (6×6×6 k-mesh) and 5 s (9×9×9 k-mesh) on 4 vCPUs.", "Our DFT code, r²SCAN single point with band energies, 3 runs (2 atoms, 7×7×7 k-mesh): from 3 s (bands at 3 k-points) to 5 s (bands at 4 k-points) on 4 vCPUs, summing to 13 s.", "Our DFT code, HSE06 single point (2 atoms, 6×6×6 k-mesh): 5 s on 16 vCPUs (AMD EPYC).", "Our DFT code, r²SCAN DFPT Γ-point phonons, permittivity and Born charges with their ground state (2 atoms, 9×9×9 k-mesh, 9×9×9 k-mesh for the density and further k-points of its own for the field's response): 30 s on 4 vCPUs (Intel Xeon).", "Our DFT code, r²SCAN DFPT Γ-point phonons with their ground state (2 atoms, 14×14×14 k-mesh): 6 s on 16 vCPUs (AMD EPYC).", "pydefect, finite-size charge corrections, 7 runs: 2 s each on 4 vCPUs, summing to 14 s.", "Its runs, timed or not, include those on the perfect crystal, and any on an element, but not those behind its hull of competing phases."]}}